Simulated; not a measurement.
{"formula": "Ir2B3", "space_group": "C2/m", "property": "optical response and colour of a metal", "method": {"name": "r²SCAN", "program": "dft", "known_error": "In our tests on 21 metals, its reflectance near 633 nm missed the measured one by 4 percentage points in the median, but by 19 to 28 in copper, TiN and AuAl₂, and in an earlier test by 38 in VN."}, "notes": ["The spectrum is that of independent particles, without local fields or spin–orbit coupling. The free electrons' damping isn't calculated, but taken as 0.1 eV. The transitions between bands are smeared by 0.1 eV, and their lifetimes, which would smooth peaks and dips, are left out.", "A reflectance is a flat surface's at normal incidence, and the colour is that of its mirror reflection in daylight. They and ε are means over polarisations. The film is free-standing and has that mean ε, and the sunlight is AM1.5G. The sphere is far smaller than the wavelength, and a value for a range is a mean over photon energy.", "The lowest plasmon is taken as the first energy at which ε₁ rises through zero with an ε₂ under 2, or under 5 if that zero is sharp."], "values": {"unscreened_plasma_energy_of_free_electrons_eV": 3.8, "least_unscreened_plasma_energy_over_polarisations_eV": 3.12, "polarisation_of_plasmon_and_onset": "in the direction in which the crystal conducts best", "lowest_plasmon_eV": null, "interband_onset_eV": null, "reflectance_percent": {"450 nm": 43, "550 nm": 45, "633 nm": 47, "650 nm": 47}, "permittivity_at_633_nm": {"ε1": 8.4, "ε2": 17}, "interband_ε2": {"0.5 eV": 39, "0.75 eV": 22, "1 eV": 17, "1.25 eV": 16, "1.5 eV": 18, "2 eV": 16, "3 eV": 14, "5 eV": 11}, "colour_CIELAB": {"L*": 73, "a*": 0, "b*": 2, "C*": 2}, "sunlight_absorbed_by_an_opaque_piece_percent": 51, "daylight_through_a_10_nm_film_percent": 27, "width_of_hyperbolic_range_eV": 0.0, "absorption_of_a_small_sphere_in_water_um2_per_um3": {"400 to 700 nm": 12, "700 to 1350 nm": 5.8}, "mean_interband_ε2_from_800_to_2500_nm": 20}, "structure": {"cell": {"a": 10.423, "b": 3.157, "c": 6.126, "beta": 90.39}, "sites": [["Ir", "4i", 0.1026, 0, 0.1456], ["Ir", "4i", 0.3591, 0, 0.2984], ["B", "4i", 0.1735, 0, 0.4748], ["B", "4i", 0.2628, 0, 0.9287], ["B", "4i", 0.442, 0, 0.6169]], "relaxed_in": "r²SCAN", "starting_structure": "a calculated one from the Materials Project"}, "ground_state": {"method": "r²SCAN", "program": "dft", "energy_above_hull_meV_per_atom": 105, "magnetic_order": "none"}, "notes_on_the_results": {"notes": ["The free electrons' plasma energy is 3.80 eV (4.5 along b, 3.7 along a and 3.1 along c). The plasmon is given for light polarised in the direction in which the crystal conducts best. That polarisation's ε₁ first rises through zero at 1.04 eV, but with an ε₂ of 15 that is too damped to count as a plasmon. That polarisation has no plasmon up to 24 eV.", "For light polarised in the direction in which the crystal conducts best, the ε₂ of the transitions between bands is already over 1 at 0.3 eV, the lowest energy that is looked at, so no onset is given.", "At 633 nm, depending on the polarisation, the reflectance runs from 41 to 50%, a contrast of 9 points.", "Between 0.5 and 5 eV, a small sphere of it in water absorbs with its most prominent peak at 1.06 eV, where its cross-section for each volume is 6.2 μm² per μm³ and ε is −0.29 + 14i for the polarisation that absorbs most. By 5 eV that cross-section has risen further, to 31. The sphere's plasmon needs ε₁ near −3.5 and a small ε₂.", "From 0.59 eV to 1.06 eV, ε₁ is negative for one polarisation and positive for another, and that is the widest of several such stretches. But to count as hyperbolic it has to be larger in size than ε₂ in both, and no such range is 0.05 eV wide. Within that stretch it comes nearest at 0.81 eV, where ε is −17 + 19i along b and 12 + 24i along c.", "The remaining notes are on the crystal's structure and ground state.", "Another structure of this formula, one from Alexandria in space group P6_3/mmc, lies 41 meV per atom below the crystal."]}, "run_times": {"this_property": ["r²SCAN single point with independent-particle optics (10 atoms, 600 k-points, 300-point k-mesh for the optics, 100 bands, k·p interpolation between the k-points): 91 s on 4 vCPUs (AMD EPYC)."]}}